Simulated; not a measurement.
{"formula": "ScAlSe3", "space_group": "Ama2", "property": "Seebeck coefficient against doping and temperature", "of": {"carriers": "holes"}, "method": {"name": "Boltzmann equation at a constant relaxation time, on HSE06's bands with spin–orbit coupling, as our own script fitted them to its levels and r²SCAN's", "program": "The DFT code and BoltzTraP2 26.3.1", "known_error": "In our only tests with gaps over 1 eV in r²SCAN, on three oxides and TiCoSb, whose gaps reach 2.2 eV, it fell short of all 14 measured coefficients, typically by a third. Our checks add no k-points between the lines that a note describes, so a value can occasionally be off by several times what they show, above all where many bands cross near an edge, as in a supercell."}, "notes": ["Each mass is that of one parabolic band with as many holes and the same conductivity or Seebeck coefficient.", "The values without an axis are for grains of all orientations side by side.", "While one sign of carrier conducts, the coefficient depends on how the relaxation time changes with energy, and not on its length. The second set of values has scattering in proportion to the density of states, which in doped crystals missed measurements by more, nearly always falling short, and sometimes had the wrong sign.", "The highest power factor is sought among the dopings of 10¹⁷ to 10²¹ per cm³ that give the coefficient the carriers' own sign, and leave the Fermi level within 0.5 eV of the gap.", "Doping only moves the Fermi level in the static crystal's bands, which is crude at 10²¹ per cm³. Phonon drag and polarons are left out, and whether the crystal can be so doped or so heated isn't calculated.", "The remaining notes are on the crystal's structure and ground state.", "The gap in r²SCAN+rVV10 is typically 20 to 30% too narrow, by our tests."], "caution": "The crystal's structure or ground state is in some doubt; see the notes after the results.", "structure": {"cell": {"a": 3.863, "b": 21.444, "c": 6.375}, "sites": [["Sc", "4b", 0.25, 0.1714, 0], ["Al", "4b", 0.25, 0.3751, 0.0724], ["Se", "4b", 0.25, 0.0747, 0.7225], ["Se", "4b", 0.25, 0.2754, 0.2504], ["Se", "4b", 0.25, 0.3865, 0.7064]], "relaxed_in": "r²SCAN+rVV10", "starting_structure": "a calculated one from the Alexandria database"}, "values": {"net_doping_per_cm3": [1e+18, 1e+19, 1e+20, 1e+21], "seebeck_coefficient_microvolt_per_K": {"300 K": [462, 269, 104, 28], "600 K": [552, 355, 168, 55], "900 K": [606, 408, 217, 83]}, "seebeck_coefficient_with_scattering_by_density_of_states_microvolt_per_K": {"300 K": [398, 207, 69, -9], "600 K": [497, 301, 123, -8], "900 K": [549, 352, 162, 7]}, "seebeck_coefficient_by_axis_microvolt_per_K": {"a": {"300 K": [464, 270, 104, 18], "600 K": [550, 352, 164, 45], "900 K": [600, 402, 210, 78]}, "b": {"300 K": [420, 225, 62, 70], "600 K": [520, 325, 157, 99], "900 K": [614, 418, 243, 115]}, "c": {"300 K": [475, 282, 114, 36], "600 K": [569, 372, 184, 64], "900 K": [625, 427, 236, 87]}}, "conductivity_over_relaxation_time_1e18_per_ohm_m_s": {"300 K": [0.049, 0.48, 4.1, 21], "600 K": [0.04, 0.39, 3.6, 20], "900 K": [0.033, 0.33, 3.1, 19]}, "conductivity_over_relaxation_time_by_axis_1e18_per_ohm_m_s": {"a": {"300 K": [0.11, 1.1, 9.5, 40], "600 K": [0.09, 0.89, 8.1, 39], "900 K": [0.074, 0.73, 6.8, 38]}, "b": {"300 K": [0.011, 0.099, 0.55, 5.3], "600 K": [0.0061, 0.059, 0.46, 4.9], "900 K": [0.0048, 0.048, 0.43, 4.4]}, "c": {"300 K": [0.025, 0.25, 2.4, 17], "600 K": [0.023, 0.23, 2.2, 17], "900 K": [0.021, 0.21, 2.0, 15]}}, "fermi_level_below_the_valence_band_top_eV": {"300 K": [-0.07, -0.01, 0.08, 0.35], "600 K": [-0.21, -0.09, 0.05, 0.33], "900 K": [-0.37, -0.19, 0.01, 0.31]}, "conductivity_mass_in_electron_masses": {"300 K": [0.58, 0.59, 0.68, 1.4], "600 K": [0.71, 0.72, 0.79, 1.4], "900 K": [0.85, 0.86, 0.92, 1.5]}, "seebeck_mass_in_electron_masses": {"300 K": [0.79, 0.8, 0.82, 0.92], "600 K": [0.79, 0.79, 0.78, 0.92], "900 K": [0.79, 0.79, 0.8, 0.97]}, "highest_power_factor_over_relaxation_time_1e10_W_per_m_K2_s": {"300 K": 4.9, "600 K": 10, "900 K": 16}, "doping_at_that_power_factor_per_cm3": {"300 K": 5e+19, "600 K": 1e+20, "900 K": 2e+20}, "seebeck_coefficient_at_that_power_factor_microvolt_per_K": {"300 K": 149, "600 K": 168, "900 K": 162}, "gap_of_these_bands_eV": 2.31}, "ground_state": {"method": "r²SCAN+rVV10", "program": "dft", "energy_above_hull_meV_per_atom": 25, "magnetic_order": "none"}, "notes_on_the_results": {"notes": ["The bands are r²SCAN's, corrected by a fit to HSE06's own levels at 38 k-points. Near the edges the fit misses a point that is left out of it by about 2 meV, on average.", "The bands have a gap of 2.31 eV, against a gap of 1.77 eV in r²SCAN with spin–orbit coupling.", "Within 0.3 eV of their top, the valence bands have maxima at Γ (one valley) and at Γ (one valley, 0.27 eV lower).", "The sums count the calculated bands' states within 1.2 eV of the band edges, with BoltzTraP2's limit on the Fermi function's argument (fd._FD_XMAX) set to 60. For the second set, our script finds the mean squared velocity at each energy in bins of 0.005 meV, on up to eight randomly shifted k-meshes.", "BoltzTraP2 interpolated the bands from 432 k-points that symmetry leaves distinct, and misses further points near the edges by about 1 meV. The crystal's lattice planes lie up to 10.7 Å apart, so each k-point near a band edge was put on a line of 16 across the zone, at right angles to those planes. As a check, the sums were repeated with lines of half as many, and with a Fourier series that is smoother from one line to the next, each time with other random shifts. That changes the given tables of Seebeck coefficients and conductivities by 1% or less, with a coefficient's size taken as at least 86 μV/K and at most 500.", "The remaining notes are on the crystal's structure and ground state.", "The crystal lies 25 meV per atom above another structure of this formula, one built by analogy with a form of ScGaSe₃, in space group Pnma."]}, "run_times": {"this_property": ["r²SCAN single point, 2 runs (10 atoms): 8 s (36 k-points) and 24 s (144 k-points) on 4 vCPUs (AMD EPYC).", "r²SCAN single point with band energies, 2 runs (10 atoms, 36 k-points): 7 s (bands at 9 k-points) and 25 s (bands at 61 k-points) on 4 vCPUs (AMD EPYC).", "r²SCAN+SOC single point with band energies, 4 runs (10 atoms, 36 k-points): from 14 s (bands at 39 k-points) to 43 s (bands at 77 k-points) on 16 vCPUs, summing to 1.8 min.", "r²SCAN+SOC single point with band energies (10 atoms, 36 k-points, bands at 4 k-points): 43 s on 4 vCPUs (Intel Xeon).", "Gaussian-process model of a hybrid's correction to the bands, 3 runs: 1 to 2 s each on 4 vCPUs (AMD EPYC), summing to 4 s.", "HSE06+SOC single point with band energies, 2 runs (10 atoms, 18 k-points, light settings): 81 s (bands at 12 k-points) and 4.3 min (bands at 18 k-points) on 16 vCPUs.", "r²SCAN+SOC single point with band energies, 3 runs (10 atoms, 36 k-points): from 40 s (bands at 109 k-points) to 56 s (bands at 110 k-points) on 16 vCPUs (Intel Xeon), summing to 2.5 min.", "BoltzTraP2, band interpolation and Boltzmann transport, 3 runs (10 atoms, 22 bands): from 19 s to 29 s (both of those: 432 irreducible k-points) on 4 vCPUs (AMD EPYC), summing to 71 s.", "BoltzTraP2, band interpolation and search for valleys (10 atoms, 22 bands, 109 irreducible k-points): 3 s on 4 vCPUs (AMD EPYC).", "Together these used 2.9 vCPU-hours."]}}